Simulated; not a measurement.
{"formula": "Pd15GaBi4", "space_group": "P4/mmm", "property": "plasma frequency and Fermi velocity", "method": {"name": "r²SCAN", "program": "The DFT code and BoltzTraP2 26.3.1", "known_error": "In our tests on 28 metals, its plasma frequencies missed the measured ones by 13% in the median and were mostly too high, most of all in the magnets Fe and FeSn, at 1.7 and 2.6 times the measured."}, "notes": ["BoltzTraP2 interpolated the bands from 2760 irreducible k-points. The sums over the Fermi surface are at 300 K, without spin–orbit coupling. The plasma frequency is Drude's, unscreened. All electrons are taken to have one mean free path λ, which isn't calculated. Correlations that make electrons heavier are left out."], "values": {"plasma_frequency_eV": 3.18, "rms_fermi_velocity_1e5_m_per_s": 3.21, "resistivity_times_mean_free_path_1e-16_ohm_m2": 18.2, "lowest_plasma_frequency_eV": 2.4, "highest_plasma_frequency_eV": 3.51, "resistivity_times_mean_free_path_along_best_axis_1e-16_ohm_m2": 14.9, "resistivity_times_mean_free_path_along_worst_axis_1e-16_ohm_m2": 33.2}, "structure": {"cell": {"a": 4.079, "c": 20.103}, "sites": [["Pd", "1a", 0, 0, 0], ["Pd", "2e", 0, 0.5, 0.5], ["Pd", "2g", 0, 0, 0.1949], ["Pd", "2g", 0, 0, 0.3978], ["Pd", "4i", 0, 0.5, 0.0898], ["Pd", "4i", 0, 0.5, 0.2955], ["Ga", "1c", 0.5, 0.5, 0], ["Bi", "2h", 0.5, 0.5, 0.1899], ["Bi", "2h", 0.5, 0.5, 0.3969]], "relaxed_in": "r²SCAN", "starting_structure": "a calculated one from the Alexandria database"}, "ground_state": {"method": "r²SCAN", "program": "dft", "energy_above_hull_meV_per_atom": 20, "magnetic_order": "none"}, "notes_on_the_results": {"notes": ["The plasma frequency is 3.51 eV in the ab plane and 2.40 along c, with a root mean square of 3.18. On their own k-mesh, these sums have 0.63 states per eV and atom at the Fermi level.", "The resistivity times λ is 14.9 × 10⁻¹⁶ Ω m² in the ab plane and 33.2 along c, with a harmonic mean of 18.2."]}, "run_times": {"this_property": ["r²SCAN single point with band energies, 17 runs (20 atoms, 128 k-points): from 19 s (bands at 40 k-points) to 2.0 min (bands at 320 k-points) on 16 vCPUs (Intel Xeon), summing to 18 min.", "BoltzTraP2, band interpolation and Boltzmann transport, 6 runs (20 atoms): from 4 s (11 bands, 40 irreducible k-points) to 65 s (12 bands, 2,760 irreducible k-points) on 4 vCPUs (AMD EPYC), summing to 94 s.", "Together these used 5.0 vCPU-hours."]}}